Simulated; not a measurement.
{"formula": "Fe2ZrF8", "space_group": "C2/m", "property": "relaxed structure and formation energy", "method": {"name": "r²SCAN+U (U = 2.5 eV on Fe)", "program": "dft", "known_error": "On oxides and halides with a U in our tests, it missed measured formation enthalpies by 0.03 eV per atom and volumes by 1% on average. Its competing phases and elements may have used any of our builds. Put on one zero, their energies agreed within 0.13 meV per atom in nine of ten, but about one magnetic run in fifty ended in another state."}, "notes": ["A learned potential took the relaxation's first steps, and DFT finished it. No distortion of lower symmetry was looked for, except any that an order of spins or orbitals brings, so the crystal may be unstable against one.", "The hull is built from a list of measured and predicted phases of these elements, in the same method. Most of those were relaxed by a learned potential and then loosely by DFT, which in a few left the potential's cell as it was.", "The energies of the metals with a U, and of O₂, F₂ and Cl₂, each have a shift that is fitted to measured formation enthalpies.", "In our tests on fluorides of Cr and Co, the method favoured the metal's higher valence by about 0.2 eV per metal atom, which bears on the energy above the hull.", "A label such as F1 counts that element's sites, in the structure's order.", "The formation energy is relative to Fe's fitted energy, ω-Zr (not its usual form) and F₂'s fitted energy.", "Our list of phases has no other structure of this formula, so none was compared.", "Its gap is called direct or indirect in the zone of the magnetic cell, which is twice as large as the crystal's primitive cell and folds its bands.", "In our tests on five chlorides and bromides, the gap in r²SCAN with a U was up to 1.5 eV too narrow. We have tested no fluoride, whose gap may be several eV too narrow.", "r²SCAN+U can choose the wrong magnetic order, or give one to a crystal that really has none."], "caution": "Some of these results are doubtful; see the notes after them.", "values": {"formation_energy_eV_per_atom": -3.16, "energy_above_hull_meV_per_atom": 70, "band_gap_eV": 3.07, "gap_is_direct": true, "least_direct_gap_eV": 3.07, "density_g_per_cm3": 4.01, "volume_Å3_per_atom": 13.34, "magnetic_order": "antiferromagnetic", "kind_of_order_is_decided_in_this_method": true, "net_moment_μB_per_formula_unit": 0.0, "dimensions_of_bonding": 3, "is_polar": false, "nearest_neighbours_Å": {"Fe–F": 1.98, "Zr–F": 2.01}, "neighbours": {"Fe": "6 F at 1.98 to 2.24 Å [FeF₆ octahedron, uneven bonds, angles 82 to 106°]", "Zr": "6 F (4 at 2.01 and 2 at 2.03 Å) [ZrF₆ octahedron, angles 86 to 94°]", "F1": "1 Fe at 1.98 Å and 1 Zr at 2.03 Å (Fe–F–Zr 152°)", "F2": "3 Fe (1 at 2.01, 1 at 2.18 and 1 at 2.24 Å)", "F3": "1 Zr at 2.01 Å and 1 Fe at 2.11 Å (Zr–F–Fe 142°)"}, "shortest_distances_of_other_pairs_Å": {"Fe–Fe": 3.17, "Fe–Zr": 3.89}, "lowest_mixture_of_other_formulas": [{"formula": "FeF2", "space_group": "P4_2/mnm", "share_of_atoms": 0.545, "formation_energy_eV_per_atom": -2.537, "structure_is_from": "the Materials Project"}, {"formula": "ZrF4", "space_group": "P2_1/c", "share_of_atoms": 0.455, "formation_energy_eV_per_atom": -4.062, "structure_is_from": "the Materials Project"}], "energy_above_that_mixture_meV_per_atom": 70}, "structure": {"cell": {"a": 9.479, "b": 7.106, "c": 4.376, "beta": 95.19}, "sites": [["Fe", "4i", 0.3785, 0, 0.7255], ["Zr", "2a", 0, 0, 0], ["F", "4i", 0.1713, 0, 0.7542], ["F", "4i", 0.409, 0, 0.2383], ["F", "8j", 0.1006, 0.2046, 0.2514]], "relaxed_in": "r²SCAN+U (U = 2.5 eV on Fe)", "before_relaxation": {"source": "a calculated one from the Alexandria database", "space_group": "C2/m", "cell": {"a": 9.621, "b": 7.121, "c": 4.408, "beta": 95.28}, "sites": [["Fe", "4i", 0.3798, 0, 0.7291], ["Zr", "2a", 0, 0, 0], ["F", "4i", 0.1635, 0, 0.7407], ["F", "4i", 0.401, 0, 0.2422], ["F", "8j", 0.1034, 0.2117, 0.2424]]}}, "notes_on_the_results": {"notes": ["Through its 6 F, Fe shares edges with 2 Fe, and corners with 2 Fe (Fe–F–Fe 165°) and 3 Zr. Through its 6 F, Zr shares corners with 6 Fe.", "Occupations of the d shells' natural orbitals, out of 1 for each spin, with U = 2.5 eV on Fe: Fe, majority 1.00 × 3, 0.99 × 2 and minority 1.00, 0.09, 0.05, 0.03 × 2.", "The electrons with a U may settle in several states, and this is the lowest that a search found in this cell."]}, "run_times": {"relaxation_and_ground_state": ["The learned potential PET-OMat, first guess at the structure, which DFT may not use (11 atoms): 11 s on 4 vCPUs (AMD EPYC).", "r²SCAN+U single point (11 atoms, 72 k-points, spin-polarised): 32 s on 4 vCPUs (AMD EPYC).", "r²SCAN+U search for the lowest filling of the orbitals, 2 runs (spin-polarised, light settings): 12 s (22 atoms, 8 k-points) and 2.6 min (11 atoms, 16 k-points) on 4 vCPUs (AMD EPYC).", "r²SCAN+U single point, 14 runs: from 9 s (11 atoms, 72 k-points, light settings) to 29 s (22 atoms, 32 k-points, spin-polarised, light settings) on 4 vCPUs (AMD EPYC), summing to 4.8 min.", "r²SCAN+U single point, 6 runs (spin-polarised): from 10 s (22 atoms, 32 k-points, light settings) to 22 s (22 atoms, 144 k-points) on 16 vCPUs (AMD EPYC), summing to 84 s.", "r²SCAN+U relaxation (11 atoms, 72 k-points, spin-polarised, 7 steps): 16 s on 16 vCPUs (AMD EPYC).", "r²SCAN+U single point with band energies, 2 runs (22 atoms, 144 k-points, spin-polarised): 20 s (bands at 5 k-points) and 31 s (bands at 75 k-points) on 16 vCPUs (AMD EPYC).", "Together these used 73 vCPU-minutes."]}}